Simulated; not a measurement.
{"formula": "Ti3GeC2", "space_group": "P6_3/mmc", "property": "relaxed structure and ground state", "method": {"name": "PBE+D3", "program": "dft", "in_general": "The crystal is relaxed with density functional theory in a plane-wave PAW code, using PBE+D3, with spin. That is PBE, a GGA functional, with the D3(BJ) correction for dispersion forces. DFT starts from a learned potential's guess (PET-MAD or PET-OMat) where that lies near the starting structure, and from the starting structure too where the guess goes far. A few collinear magnetic orders are tried wherever a moment survives, and the relaxation keeps the starting symmetry unless such an order lowers it. All this is at 0 K, for perfectly ordered crystals, without zero-point energy, spin–orbit coupling or a Hubbard U."}, "structure": {"cell": {"a": 3.061, "c": 17.682}, "sites": [["Ti", "2a", 0, 0, 0], ["Ti", "4f", "1/3", "2/3", 0.133], ["Ge", "2b", 0, 0, 0.25], ["C", "4f", "1/3", "2/3", 0.5717]], "relaxed_in": "PBE+D3", "starting_structure": "a calculated one from the Materials Project", "before_relaxation": {"space_group": "P6_3/mmc", "cell": {"a": 3.092, "c": 17.814}, "sites": [["Ti", "2a", 0, 0, 0], ["Ti", "4f", "1/3", "2/3", 0.133], ["Ge", "2b", 0, 0, 0.25], ["C", "4f", "1/3", "2/3", 0.572]]}}, "values": {"volume_Å3_per_atom": 11.96, "density_g_per_cm3": 5.56, "formation_energy_eV_per_atom": -0.914, "band_gap_eV": 0.0, "magnetic_order": "none"}, "notes_on_the_results": {"notes": ["Relaxed Ti₃GeC₂: space group P6_3/mmc, 12 atoms in the primitive cell, 11.96 Å³ per atom, 5.56 g/cm³", "Neighbours: Ti1 has 6 C at 2.18 Å and 12 Ti (6 at 2.94 and 6 at 3.06 Å) [TiC₆ octahedron]. Ti2 has 3 C at 2.07 Å, 3 Ge at 2.72 Å and 9 Ti (3 at 2.94 and 6 at 3.06 Å). Ge has 6 Ti at 2.72 Å and 6 Ge at 3.06 Å [anticuboctahedron]. C has 6 Ti (3 at 2.07 and 3 at 2.18 Å) [CTi₆ octahedron, angles 88 to 95°].", "Formation energy: −0.914 eV per atom, from ω-Ti (space group P6/mmm; PBE+D3 puts this form 15 meV per atom lower than hcp Ti), Ge (space group Fd-3m) and graphite (space group P6_3/mmc).", "Magnetism: no moments. No lower state came from starting with parallel spins.", "Band gap (PBE+D3): none, so it is a metal. The density of states at the Fermi level, averaged over about 0.1 eV, is 0.33 per eV per atom."]}, "run_times": {"this_calculation": ["PBE+D3 single point, 5 runs (12 atoms): from 6 s (288 k-points, light settings) to 9 s (288 k-points, spin-polarised, light settings) on 4 vCPUs, summing to 38 s.", "PBE+D3 relaxation (12 atoms, 432 k-points, 5 steps): 11 s on 4 vCPUs (Intel Xeon).", "PBE+D3 single point with band energies (12 atoms, 507 k-points, bands at 153 k-points): 13 s on 4 vCPUs (Intel Xeon).", "s-dftd3, D3 dispersion energies at several volumes (12 atoms): 1 s on 4 vCPUs (AMD EPYC).", "Together these used 4.2 vCPU-minutes."]}}